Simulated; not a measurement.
{"material": "amorphous As₂₀Ge₁₅Se₄₅Te₂₀", "nominal_atomic_percent": {"As": 20.0, "Ge": 15.0, "Se": 45.0, "Te": 20.0}, "how_its_cells_were_made": "A learned potential (a NEP) cooled 6 melts of about 100 atoms (starting temperature 1200 K) at 0.7 K/ps, under 0.3 GPa, and another, PET-MAD, annealed them. VASP, in r²SCAN+rVV10 without spin, then relaxed each glass's atoms and volume at 0 K. The melts were cooled under a load, which was chosen to bring six trial glasses near their measured densities. So fast a quench leaves more disorder than a real glass has, and the composition may really crystallise or unmix.", "cells": 6, "density": {"method": "The volume that VASP's r²SCAN+rVV10 gave after the learned potential's quench.", "known_error": "It was about 4% under the measured density in 32 chalcogenide glasses and films.", "g_per_cm3": 4.62}, "thermal_conductivity": {"method": "Calculated by the harmonic theory of Allen and Feldman, in r²SCAN+rVV10 without spin, by our plane-wave PAW DFT code. That relaxed each cell's atoms again at its volume, to 0.003 eV/Å, and found its force constants by perturbation theory, at 300 eV and Γ. They were interpolated to 4×4×4 wavevectors, with the long-ranged forces of the Born charges. A mode's diffusivity sums its couplings to the others by the heat flux, and we gave that sum's delta function a Gaussian's standard deviation of 0.35 to 0.36 meV, which is four spacings of the lower half of the modes. The modes have Bose–Einstein statistics, and the structure is frozen at every temperature. Anharmonicity, the long free paths of sound waves, any electrons' heat and a film's interfaces are left out.", "known_error": "It usually reads low, and it failed its check on changes. For about 35 chalcogenide glasses and films at room temperature, it gave a median of about 0.75 of the measured value, and 0.6 to 1.15 for eight in ten. Most bulk selenides read about 0.7, as did Ge₂Sb₂Te₅, the best-measured film, while one laboratory's films and two Te-rich glasses mostly read high. It followed the changes among bulk Ge–Ga–Se glasses, but among like tellurides it did worse than assuming none. Other temperatures are unchecked, and many such glasses soften or crystallise below 600 K.", "numerical_tests": "In tests on about ten chalcogenide cells, another k-point moved the value at 300 K by up to 4%, and the recommended 500 eV by about 1% at most. Leaving out the Born charges' forces lowered it by 2 to 6%. VASP's force constants, with our own sum, gave 7% more in one cell. Twice the atoms moved GeSe₂'s by −1 ± 3%.", "at_300_k_w_per_m_k": 0.13, "its_standard_error_over_the_cells": 0.003, "by_cell_at_300_k_w_per_m_k": {"1": 0.133, "2": 0.122, "3": 0.126, "4": 0.139, "5": 0.139, "6": 0.12}, "thermal_diffusivity_at_300_k_mm2_per_s": 0.103, "by_temperature_w_per_m_k": {"100 K": 0.119, "150 K": 0.125, "200 K": 0.128, "250 K": 0.129, "300 K": 0.13, "400 K": 0.131, "500 K": 0.131, "600 K": 0.131}}, "minimum_thermal_conductivity": {"method": "Cahill and Pohl's formula, for comparison, with the speeds of sound from Voigt's averages of VASP's r²SCAN+rVV10 elastic constants. For those a learned potential proposed how the ions follow a strain.", "known_error": "It reads high. For about 35 chalcogenides, the value at 300 K was a median 1.3 times the measured one, and 1.1 to 2.1 for eight in ten. Such cells' Young's moduli average about 14% under the measured ones, so the speeds are probably a little low.", "longitudinal_and_transverse_speeds_km_per_s": [2.13, 1.15], "at_300_k_w_per_m_k": 0.25, "at_high_temperature_w_per_m_k": 0.25}, "thermodynamics": {"method": "Our harmonic sums over the same r²SCAN+rVV10 modes of our DFT code, at constant volume.", "known_error": "They weren't checked against measurements. They leave out anharmonicity, expansion, the glass transition and the configurational entropy.", "heat_capacity_j_per_g_k": {"100 K": 0.204, "150 K": 0.241, "200 K": 0.258, "250 K": 0.268, "300 K": 0.273, "400 K": 0.279, "500 K": 0.282, "600 K": 0.283}, "vibrational_entropy_at_300_k_j_per_k_and_mole_of_atoms": 42.6, "zero_point_energy_mev_per_atom": 25.5}, "vibrations": {"method": "Our sums over the same harmonic r²SCAN+rVV10 modes and Allen–Feldman diffusivities of our DFT code, with the cells pooled. A participation ratio is 1 where all atoms share a mode's energy equally.", "known_error": "They weren't checked against measurements. In four cells of various glasses, VASP's wavenumbers agreed within about 5 cm⁻¹ (root mean square). So small a cell describes the lowest band poorly, and overstates a localised mode's participation ratio.", "columns": ["per cent of the modes", "their mean diffusivity in mm²/s", "per cent of the conductivity at 300 K", "their mean participation ratio at Γ", "per cent of the infrared intensity at Γ, by the Born charges of every cell"], "by_wavenumber_per_cm": {"0 to 20": [3.0, 0.436, 13.4, 0.36, 0.2], "20 to 40": [9.7, 0.263, 26.1, 0.43, 1.1], "40 to 60": [11.4, 0.181, 20.9, 0.43, 2.1], "60 to 80": [11.5, 0.136, 15.9, 0.43, 2.9], "80 to 100": [10.5, 0.101, 10.7, 0.4, 3.8], "100 to 120": [7.5, 0.062, 4.7, 0.33, 3.4], "120 to 140": [4.0, 0.033, 1.3, 0.2, 2.0], "140 to 160": [2.5, 0.009, 0.2, 0.07, 3.0], "160 to 180": [3.9, 0.014, 0.5, 0.09, 4.7], "180 to 200": [5.1, 0.015, 0.7, 0.09, 6.7], "200 to 220": [6.1, 0.018, 1.0, 0.1, 13.5], "220 to 240": [6.9, 0.021, 1.3, 0.11, 17.3], "240 to 260": [6.6, 0.026, 1.5, 0.14, 15.8], "260 to 280": [5.0, 0.023, 1.0, 0.12, 10.6], "280 to 300": [4.6, 0.015, 0.6, 0.09, 8.7], "300 to 320": [1.6, 0.007, 0.1, 0.06, 4.1], "320 to 340": [0.1, 0.001, 0.0, 0.06, 0.0]}}, "dielectric_response": {"method": "Perturbation theory in r²SCAN+rVV10 by our DFT code, on one shifted k-point, with the ions' part from the harmonic modes at Γ. One soft mode can dominate that part in a cell, so these are medians over every cell.", "known_error": "These weren't checked against measurements, and defect levels in a quenched cell's gap can inflate them. In 99 chalcogenide cells the electronic constant was a median 6% above that of a method in VASP, and the static one 9%. In cells 2, 3 and 4, the program warned that the k-points may be too few for this response.", "electronic_dielectric_constant": 8.65, "static_dielectric_constant": 13.0, "mean_born_charges_e": {"As": 1.35, "Ge": 2.46, "Se": -1.31, "Te": -0.25}}, "run_times": ["r²SCAN+rVV10 relaxation, perturbation theory with a field and Allen–Feldman sums in our DFT code, 6 runs (100 atoms): 1,074 to 1,401 s each on 16 vCPUs (AMD EPYC)."]}